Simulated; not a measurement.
{"formula": "BaCuScS3", "space_group": "Cmcm", "property": "point defect", "of": {"defect": "Eu on Cu's site"}, "method": {"name": "HSE06 supercell at one k-point, with the atoms held where r²SCAN left them after a search in PBEsol, and corrected for its size", "program": "VASP 6.6.1, with our DFT code for the band gap and the permittivities, and pydefect 0.10.1 for the correction", "known_error": "Levels of a 4f shell weren't checked against measurement, but in r²SCAN Eu's lay 1.1 and 2.9 eV nearer the valence band, in two crystals, than an empirical model of spectra puts them."}, "notes": ["Charges from +2 to 0 were calculated, in a supercell of 60 atoms whose images lie 9.8 Å apart. There, at one mean-value k-point, away from Γ, VASP relaxed eight defect structures with PBEsol, and then, with r²SCAN, the best at each charge that the defect held. A relaxation stops, often at its first step in the second functional, once it is predicted to gain under 4 meV more in the first or 8 meV in the second, and that gain is counted. One that runs out of steps may have up to 50 meV left. The size correction (after Kumagai and Oba) uses a static permittivity of 13.6 to 19.8 by axis.", "Each charge's spin was set by Hund's rule. Only the nearest neighbours are listed, so longer bonds may be left out.", "The remaining notes are on the crystal's structure and ground state.", "r²SCAN puts Cu's and Ag's filled d levels too high, so such a compound's gap is typically 0.6 to 1.1 eV too narrow, and can close."], "caution": "Some of these results are doubtful; see the notes after them.", "values": {"host_band_gap_eV": 1.77, "stable_charges": [2, 1, 0], "further_charges_may_be_stable": true, "transition_levels": [{"charges": "+2/+1", "above_valence_band_eV": 0.25, "below_conduction_band_eV": 1.52}, {"charges": "+1/0", "above_valence_band_eV": null, "below_conduction_band_eV": null}]}, "structure": {"cell": {"a": 3.894, "b": 13.446, "c": 9.804}, "sites": [["Ba", "4c", 0, 0.256, 0.25], ["Cu", "4c", 0, 0.5329, 0.25], ["Sc", "4a", 0, 0, 0], ["S", "4c", 0, 0.9375, 0.25], ["S", "8f", 0, 0.3732, 0.5544]], "relaxed_in": "r²SCAN", "starting_structure": "a calculated one from the Materials Project"}, "ground_state": {"method": "r²SCAN", "program": "our DFT code", "energy_above_hull_meV_per_atom": 0, "magnetic_order": "none"}, "notes_on_the_results": {"notes": ["VASP then ran HSE06 on three of the defect's structures and on the perfect cell, with the atoms held. Those are the states that were stable in r²SCAN or might become so, with any other spin that lay lowest in PBEsol but that neither of the two could hold, and the hybrid hasn't tested any other charge. The valence-band top is the perfect cell's highest level, moved by r²SCAN's step from its k-point to the true top, and the gap of 1.8 eV is HSE06's by our DFT code.", "As the Fermi level rises through the gap, the defect's charge goes from +2 to +1, then 0. (+2/+1) lies 0.25 eV above the valence-band top and 1.52 eV below the conduction-band bottom. (+1/0) isn't settled: at a charge of 0, a further electron may well be held like the one before it, but this method can't show by how much. It isn't known whether the defect can turn negative.", "Counting from the valence-band top, the study from r²SCAN's energies, in the same gap, has (+2/+1) at 0.54 eV; (+1/0) not settled. Not all of that study's levels are settled.", "At a charge of +2, with six unpaired electrons and 97% of the atoms' spin on one Eu, it has 4 S at 2.55 to 2.59 Å, where Cu had 4 S at 2.30 to 2.33 Å, and lies 0.3 Å off the site. At a charge of +1, with seven unpaired electrons and 97% of the atoms' spin on one Eu, it has 4 S at 2.57 to 2.61 Å, where Cu had 4 S at 2.30 to 2.33 Å.", "In HSE06 some of the charge is in a band at a charge of 0, so that state is left out.", "Where Eu has a partly filled d or f shell, its levels are less sure, since its structures and spins come from semilocal functionals, and a hybrid too can misplace such a shell. Spin–orbit coupling is left out, though it is strong in the f shell of Eu. That near the valence-band top, and at so high a charge, (+2/+1) may not lie in the gap at all, given the error of the correction for the cell's size.", "These further numbers aren't settled. A state at a charge of 0 isn't counted, since some of the charge is in a band. If it is counted, then by HSE06's own states, at +2, +1 and 0, (+1/0) lies 0.14 eV inside the conduction band. The energy of so spread an electron depends on the cell. At its one k-point, the perfect crystal's lowest empty level lies 0.35 eV above the conduction-band bottom, and the electron gains up to 0.10 eV by exchange with itself."]}, "run_times": {"this_property": ["Our DFT code, r²SCAN single point (12 atoms, 48 k-points): 8 s on 4 vCPUs (AMD EPYC).", "Our DFT code, HSE06 single point with band energies (12 atoms, 81 k-points, bands at 1 k-point): 2.0 min on 16 vCPUs (AMD EPYC).", "Our DFT code, r²SCAN single point with band energies (12 atoms, 96 k-points, bands at 4 k-points): 14 s on 4 vCPUs (AMD EPYC).", "Our DFT code, r²SCAN DFPT Γ-point phonons, permittivity and Born charges with their ground state (12 atoms, 96 k-points, further k-points of its own for the field's response): 51 s on 16 vCPUs (AMD EPYC).", "pydefect, finite-size charge corrections, 8 runs: 2 to 3 s each on 4 vCPUs (AMD EPYC), summing to 19 s.", "Its runs, timed or not, include those on the perfect crystal, and the semilocal search for the defect's structures."]}}